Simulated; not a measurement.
{"step": "ZrCl* → Zr* + Cl*", "face": "D0₂₃-ZrAl₃(110)", "about": "Part of a network of reactions for the thermal atomic layer deposition of ZrAl3 on itself. The slab was cut from the crystal at rev-vdW-DF2's lattice (a = 4.007, c = 17.296 Å), and is 8.6 Å thick, with its lowest 57% of atoms held and Al outermost. In rev-vdW-DF2 it had the lowest surface energy of 26 endings of 5 low-index faces that aren't polar, each in its smallest cell, at chemical potentials midway between those of the film's equilibria with its two neighbouring solids. In rev-vdW-DF2's tests of this slab with Cl, CO and an adatom, a finer k-mesh than the energies' moved an energy of adsorption by up to 0.03 eV (1.9%), a wider cell (where the site was the same) by 0.01 eV (0.7%), and more held layers by 0.05 eV (3.6%), where the percentages are of those energies' mean size. The film is taken to be this form of the crystal, though it may grow in another, or be amorphous.", "method": "Plane-wave PAW DFT in our DFT code. rev-vdW-DF2 made the structures and vibrations, from starts that learned potentials proposed, and r²SCAN+rVV10, optB88-vdW and RPBE are single points on those structures. optB88-vdW is close kin to rev-vdW-DF2, so their agreement shows little, and RPBE has no dispersion, so it binds large fragments too weakly. A star marks what is adsorbed. Each fragment is alone in its cell on a clean face, where a film that grows is crowded and rough. Energies are electronic, with no zero-point energy unless they say so. The slab is Al66Zr18, with its lowest 48 atoms held, in a cell of 1.47 nm² by 25 Å, with a dipole correction. Its k-mesh is 2×2 shifted for structures and 3×3 shifted for energies, which are extrapolated from a Gaussian smearing of 0.2 eV. Each energy had a search for lower electronic states. rev-vdW-DF2's also tested for a magnet, and the other methods have spin only where it found one. Wavenumbers are with the slab held still, so by the reduced mass the stretch of a bond to one of its atoms is too low, by up to about half where that atom is much the lighter. Reactants and products are each at their lowest found, and apart, from runs that aren't among those timed here. Atoms count as bonded within 1.22 times the sum of their covalent radii plus 0.1 Å, and hollows of different stacking aren't told apart.", "search": "The learned potential PET-MAD began 18 scans and 40 guesses with the bonds half made, and refined the lowest, which it also tried at 24 other places. Another learned potential climbed from 32 copies of the lowest tops. DFT tried 2 of the lowest paths, and a lower one may exist. Moves between sites and conformers are taken to be faster than the step. One calculator jumped between all these structures, which is the likely cause of any warning on its trajectory's energy.", "known_errors": ["Against 15 barriers of small molecules on Ru, Rh, Ir and NiAl, derived from measurements (three are those of functionals that match molecular beams, one of them RPBE), the mean absolute error was 0.41 eV (46% of the mean size) in rev-vdW-DF2, 0.50 (55%) in r²SCAN+rVV10, 0.35 (39%) in optB88-vdW and 0.16 (18%) in RPBE. On average rev-vdW-DF2 put the 7 from the gas 0.56 eV (77%) too low, the 5 splittings on the surface 0.29 eV (31%) too low and the 3 recombinations 0.28 eV (22%) too high. In rev-vdW-DF2, 29 differences between them of over 0.2 eV (0.87 on average) were 58% off, and 86% had the right sign. So rev-vdW-DF2 missed our pass mark (0.2 eV and 25%, with differences under 50% off and 85% right in sign). RPBE met it. Trends between faces are barely tested. No measured case had a halogen, a precursor or a large ligand, or was on Mo or a silicide.", "In all 26 whole reactions that were checked against tabulated enthalpies (of metal halides, carbonyls and RuO₄), all four methods put the way from the gaseous precursor to the film too far uphill, by a mean 1.6 to 1.9 eV a molecule (47% to 57% of the mean size). Their spread doesn't show this error, and how it's shared among the steps is unknown.", "A random 162 steps were searched again on PET-MAD alone, about three times as hard and from another seed. In rev-vdW-DF2 its top was over 0.1 eV lower (about 14% of a typical barrier) in 24, and that much higher in 11. Only 10 of the lower ones were converged saddles that lead to the products, and those were at most 0.5 eV lower.", "As a test of the program alone, VASP made r²SCAN+rVV10 single points on the same structures for 1099 steps of smaller fragments without spin. Its barriers differed from our DFT code's by a mean 0.004 eV (0.6% of their mean size), and by at most 0.03."], "outcome": "The top is a saddle that was converged on DFT's forces, with a negative curvature along its mode. DFT relaxations from its two sides gave the structures before and after it. Those could stop at 0.05 eV/Å, so either may be a shelf and no true minimum.", "top_above_the_reactants_eV": {"rev-vdW-DF2": 1.24, "r²SCAN+rVV10": 1.34, "optB88-vdW": 1.25, "RPBE": 1.34, "range": "0.10 eV, 8% of their mean size (0.10 eV without RPBE)"}, "reaction_energy_eV": {"rev-vdW-DF2": 0.76, "r²SCAN+rVV10": 0.78, "optB88-vdW": 0.79, "RPBE": 0.86, "range": "0.10 eV, 13% of their mean size (0.03 eV without RPBE)", "signs": "agree"}, "rates": {"about": "By transition-state theory, at kT/h over the highest in free energy of the top and the two sides, with no tunnelling, diffusion or count of equivalent paths. Where two fragments meet, a constant is per site, and is to be multiplied by both coverages. The adsorbate's atoms vibrate harmonically on a rigid slab, with imaginary modes and those under 50 cm⁻¹ raised to that, which understates the entropy of what is loosely bound.", "°C": [200, 300, 400], "forward": {"rev-vdW-DF2_zero_point_change_to_the_top_eV": -0.01, "rev-vdW-DF2_prefactor_over_the_top_at_300_°C_per_s": "2.0e+12", "log10_rate_constant_per_s": {"rev-vdW-DF2": [-0.8, 1.5, 3.1], "r²SCAN+rVV10": [-1.9, 0.6, 2.3], "optB88-vdW": [-0.9, 1.4, 3.0], "RPBE": [-1.9, 0.6, 2.4], "range": [1.1, 0.9, 0.8], "range_without_RPBE": [1.1, 0.9, 0.8]}}, "backward": {"rev-vdW-DF2_zero_point_change_to_the_top_eV": -0.01, "rev-vdW-DF2_prefactor_over_the_top_at_300_°C_per_s": "6.3e+12", "log10_rate_constant_per_s": {"rev-vdW-DF2": [7.8, 8.7, 9.3], "r²SCAN+rVV10": [6.9, 7.9, 8.7], "optB88-vdW": [8.0, 8.9, 9.5], "RPBE": [7.8, 8.7, 9.3], "range": [1.1, 1.0, 0.8], "range_without_RPBE": [1.1, 1.0, 0.8]}}}, "in_rev-vdW-DF2": {"apart": {"ZrCl*": "Zr to 5 Al", "Zr*": "Zr to 5 Al and 2 Zr", "Cl*": "Cl to 2 Al"}, "along_the_path": {"before": {"eV_against_the_top_on_the_structures_mesh": -1.24, "parting_Zr1–Cl2_Å": 2.37, "bonded": "Zr to 5 Al"}, "top": {"eV_against_the_top_on_the_structures_mesh": 0.0, "parting_Zr1–Cl2_Å": 3.53, "bonded": "Zr to 5 Al and 1 Zr; Cl to 2 Al"}, "after": {"eV_against_the_top_on_the_structures_mesh": -0.13, "parting_Zr1–Cl2_Å": 4.76, "bonded": "Zr to 5 Al and 1 Zr; Cl to 1 Al"}}, "at_the_top": {"bonds_to_the_slab_Å": {"Zr1–Al(s)": [2.67, 2.79, 2.82, 2.86, 2.87], "Zr1–Zr(s)": [3.8], "Cl2–Al(s)": [2.5, 2.56]}, "bader_charge_e": -0.22, "bader_charges_e": {"Zr1": 0.64, "Cl2": -0.86}, "work_function_eV": {"clean": 4.21, "with_it": 4.03}, "d_band_centre_of_the_bonded_atoms_when_clean_eV": 1.24, "largest_move_of_a_slab_atom_Å": 0.41, "wavenumbers_cm-1": "70i 57 98 145 171 182", "structure_Å": "Zr1 0.00 0.00 1.13; Cl2 3.40 0.56 1.88; Zr(s) 1.81 2.06 -1.50; Al(s) -0.11 0.00 -1.53; Al(s) -2.60 0.48 0.15; Al(s) -0.62 2.52 0.09; Al(s) 0.45 -2.52 -0.17; Al(s) 2.45 -0.54 -0.23; Al(s) 4.44 1.51 -0.18"}}, "run_times": ["a search for a fragment's poses with the learned potential PET-MAD (86 atoms): 171 s on 16 vCPUs (AMD EPYC).", "a search for a step's saddles with the learned potential PET-MAD (86 atoms): 507 s on 16 vCPUs (AMD EPYC).", "rev-vdW-DF2 search for a saddle and its ends in our DFT code, with the learned potential PET-MAD choosing the steps (86 atoms): 640 s on 16 vCPUs (AMD EPYC).", "rev-vdW-DF2 relaxation of a slab in our DFT code (84 atoms): 34 s on 16 vCPUs (Intel Xeon).", "rev-vdW-DF2 single point on a slab in our DFT code, with a search for lower electronic states, 3 runs (84 to 86 atoms): 63 to 442 s each on 16 vCPUs (AMD EPYC, Intel Xeon).", "r²SCAN+rVV10 single point on a slab in our DFT code, with a search for lower electronic states, 2 runs (84 to 86 atoms): 99 to 269 s each on 16 vCPUs (AMD EPYC, Intel Xeon).", "optB88-vdW single point on a slab in our DFT code, with a search for lower electronic states, 2 runs (84 to 86 atoms): 56 to 70 s each on 16 vCPUs (AMD EPYC, Intel Xeon).", "RPBE single point on a slab in our DFT code, with a search for lower electronic states, 2 runs (84 to 86 atoms): 31 to 86 s each on 16 vCPUs (AMD EPYC, Intel Xeon).", "searches for saddles and their ends with a learned potential, and not DFT (86 atoms): 15 s on one shared H100.", "rev-vdW-DF2 force constants of an adsorbate by finite differences in our DFT code (86 atoms): 253 s on 16 vCPUs (Intel Xeon)."]}